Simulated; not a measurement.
{"formula": "Cu2MgTiS4", "space_group": "I-42m", "property": "dielectric response", "method": {"name": "r²SCAN perturbation theory, at 0 K", "program": "dft", "known_error": "In our tests against measurements, in r²SCAN, electronic permittivities over 5, in transition metals' compounds, were typically 16% too high (12 crystals), and static ones under 20 in those compounds were 13% off (10, mostly measured at room temperature)."}, "notes": ["In our tests on crystals that have gaps under 1.5 eV and no Pb or Bi, the electronic permittivity was up to 40% off.", "Our six compounds of Cu had electronic permittivities 15 to 38% too high.", "The indices and the reflectance, at normal incidence, hold well below the gap and above the vibrations, and the polarisability is by Clausius and Mossotti's relation. A single permittivity is a mean over directions, and the single index and the reflectance follow from the mean electronic permittivity. The principal indices are listed lowest first, and the birefringence is their spread.", "Tensors have x along a and y in the plane of a and b, and a Born tensor is that of the atom at its site's listed position, with a row for each direction of the field.", "The listed frequencies are harmonic, at Γ and transverse, with each degenerate set given once. Stability away from Γ wasn't calculated.", "The static permittivity is for a cell that keeps its shape, so it leaves out any part from a piezoelectric strain.", "The remaining notes are on the crystal's structure and ground state.", "r²SCAN puts Cu's and Ag's filled d levels too high, so such a compound's gap is typically 0.6 to 1.1 eV too narrow, and can close."], "caution": "Some of these results are doubtful; see the notes after them.", "values": {"static_permittivity": 11.6, "electronic_permittivity": 8.83, "ionic_permittivity": 2.82, "refractive_index": 2.97, "principal_refractive_indices": [2.847, 2.847, 3.206], "birefringence": 0.358, "reflectance_below_the_gap": 0.246, "electronic_polarisability_Å3_per_formula_unit": 27.0, "static_permittivity_tensor": [[11.0, 0, 0], [0, 11.0, 0], [0, 0, 13.0]], "electronic_permittivity_tensor": [[8.11, 0, 0], [0, 8.11, 0], [0, 0, 10.3]], "born_charges_e": [{"site": "Cu", "mean": 0.65, "tensor": [[0.64, -0.19, 0], [0.19, 0.64, 0], [0, 0, 0.68]]}, {"site": "Mg", "mean": 2.25, "tensor": [[2.61, 0, 0], [0, 2.61, 0], [0, 0, 1.52]]}, {"site": "Ti", "mean": 3.68, "tensor": [[3.13, 0, 0], [0, 3.13, 0], [0, 0, 4.76]]}, {"site": "S", "mean": -1.81, "tensor": [[-1.75, -0.94, 0.43], [-0.94, -1.75, 0.43], [0.91, 0.91, -1.91]]}], "infrared_active_frequencies_cm-1": [87, 105, 127, 159, 200, 252, 325, 329, 408, 413], "permittivity_that_each_adds": [0.03, 0.11, 0.06, 0.06, 0.09, 0.25, 0.11, 0.76, 0.66, 0.68], "other_optical_frequencies_cm-1": [66, 274, 279, 280, 368], "highest_polar_longitudinal_frequency_cm-1": 454}, "structure": {"cell": {"a": 5.466, "c": 10.481}, "sites": [["Cu", "4d", 0, 0.5, 0.25], ["Mg", "2a", 0, 0, 0], ["Ti", "2b", 0, 0, 0.5], ["S", "8i", 0.2373, 0.2373, 0.3694]], "relaxed_in": "r²SCAN", "starting_structure": "a calculated one from the Alexandria database"}, "ground_state": {"method": "r²SCAN", "program": "dft", "energy_above_hull_meV_per_atom": 45, "magnetic_order": "none"}, "notes_on_the_results": {"notes": ["The k-mesh may be coarse for the vibrations. It wasn't refined further, since a small error in their forces would change the static permittivity by under 4%.", "The least direct gap is only 1.00 eV in r²SCAN, whose gaps are usually too narrow, so the electronic permittivity and the figures that grow with it may be too large. In our tests r²SCAN's ε∞ was 7% above measurement in GaAs, but 29% in Cu₂O, whose band edge has d states.", "Of the 2.82 that the ions add to the mean permittivity, 0.76 comes from the vibration at 329 cm⁻¹ (kinetic energy 56% Mg and 44% S), 0.68 from that at 413 cm⁻¹ (51% S and 48% Ti) and 0.66 from that at 408 cm⁻¹ (53% S and 46% Ti). The lowest vibration that adds 0.1 or more is at 105 cm⁻¹ (72% Cu and 18% S), and adds 0.11. The polar vibrations' mean frequency, weighted by what each adds and taken over inverse squares, is 268 cm⁻¹. That leaves out those under 105 cm⁻¹, which together add only 0.03.", "The lowest optical vibration's kinetic energy is 89% Cu and 11% S, and the highest one's 51% S and 48% Ti."]}, "run_times": {"this_property": ["r²SCAN DFPT Γ-point phonons, permittivity and Born charges with their ground state (8 atoms, 147 k-points, further k-points of its own for the field's response): 55 s on 16 vCPUs (Intel Xeon)."]}}